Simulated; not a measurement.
{"formula": "Ti5Co", "space_group": "P6_3/mmc", "property": "relaxed structure and formation energy", "method": {"name": "r²SCAN", "program": "dft", "known_error": "On magnetic metals in our tests, it missed measured formation enthalpies by 0.08 eV per atom and volumes by 2% on average. Its competing phases and elements may have used any of our builds. Put on one zero, their energies agreed within 0.13 meV per atom in nine of ten, but about one magnetic run in fifty ended in another state."}, "notes": ["A learned potential took the relaxation's first steps, and DFT finished it. No distortion of lower symmetry was looked for, except any that an order of spins or orbitals brings, so the crystal may be unstable against one.", "The hull is built from a list of measured and predicted phases of these elements, in the same method. Most of those were relaxed by a learned potential and then loosely by DFT, which in a few left the potential's cell as it was.", "In our tests the cohesive energies of 22 transition metals missed by 0.4 eV per atom on average, and a compound carries its elements' errors in proportion.", "The states at the Fermi level are averaged over about 0.1 eV.", "A label such as Ti1 counts that element's sites, in the structure's order.", "The formation energy is relative to ω-Ti (lower in r²SCAN than its usual form) and ferromagnetic fcc Co (lower in r²SCAN than its usual form).", "r²SCAN puts the magnetic metals Cr, Fe and Co too low in energy beside many of their compounds, so one that has been made can seem unstable, most of all where that element is among its competing phases. In our tests, the formation energies of CoSb, Co₂P, Zr₂Co, HfCo₂, FeGe, FeSi and Cr₃Si lay about 0.1 to 0.2 eV per atom above measured ones, but those of Pt's alloys with Cr or Fe (CrPt₃, FePt, FePt₃ and Fe₃Pt) lay about as far below."], "caution": "Some of these results are doubtful; see the notes after them.", "structure": {"cell": {"a": 5.502, "c": 7.293}, "sites": [["Ti", "4f", "1/3", "2/3", 0.0706], ["Ti", "6h", 0.8313, 0.6626, 0.25], ["Co", "2a", 0, 0, 0]], "relaxed_in": "r²SCAN", "before_relaxation": {"source": "a calculated one from the Open Quantum Materials Database", "space_group": "P6_3/mmc", "cell": {"a": 5.457, "c": 7.356}, "sites": [["Ti", "4f", "1/3", "2/3", 0.0694], ["Ti", "6h", 0.8308, 0.6616, 0.25], ["Co", "2a", 0, 0, 0]]}}, "values": {"formation_energy_eV_per_atom": -0.036, "energy_above_hull_meV_per_atom": 100, "cohesive_energy_eV_per_atom": 4.73, "band_gap_eV": 0.0, "states_at_fermi_level_per_eV_per_atom": 1.15, "unenhanced_sommerfeld_coefficient_mJ_per_K2_per_mol_of_atoms": 2.72, "density_g_per_cm3": 5.18, "volume_Å3_per_atom": 15.93, "magnetic_order": "ferromagnetic", "kind_of_order_is_decided_in_this_method": true, "net_moment_μB_per_formula_unit": 0.11, "dimensions_of_bonding": 3, "is_polar": false, "nearest_neighbours_Å": {"Ti–Co": 2.43, "Ti–Ti": 2.62}, "neighbours": {"Ti1": "13 Ti at 2.62 to 3.34 Å and 3 Co at 3.22 Å", "Ti2": "2 Co at 2.43 Å (97° apart) and 10 Ti at 2.72 to 3.05 Å [distorted icosahedron]", "Co": "12 Ti (6 at 2.43 and 6 at 3.22 Å)"}, "shortest_distances_of_other_pairs_Å": {"Co–Co": 3.65}, "lowest_mixture_of_other_formulas": [{"formula": "Ti", "share_of_atoms": 0.667}, {"formula": "TiCo", "space_group": "Pm-3m", "share_of_atoms": 0.333, "formation_energy_eV_per_atom": -0.408, "structure_is_from": "the Materials Project"}], "energy_above_that_mixture_meV_per_atom": 100}, "notes_on_the_results": {"notes": ["Another structure of this formula, one from OQMD in space group Cmcm, lies 7 meV per atom below the crystal. That structure has a formation energy of −0.043 eV per atom and 15.9 Å³ per atom, and is listed with 12 atoms in its primitive cell. On its own mesh of k-points, that structure's gap is zero in r²SCAN.", "DFT often gives a metal weak moments that the real one lacks, so this one's may not be real."]}, "run_times": {"relaxation_and_ground_state": ["The learned potential PET-OMat, first guess at the structure, which DFT may not use (12 atoms): 21 s on 4 vCPUs (Intel Xeon).", "r²SCAN single point, 5 runs (12 atoms): from 18 s (294 k-points, light settings) to 32 s (288 k-points, spin-polarised, light settings) on 4 vCPUs (Intel Xeon), summing to 2.3 min.", "r²SCAN single point (12 atoms, 567 k-points, spin-polarised): 19 s on 16 vCPUs (Intel Xeon).", "r²SCAN relaxation, 2 runs (12 atoms, 245 k-points, spin-polarised): 52 s (10 steps) and 59 s (9 steps) on 16 vCPUs (Intel Xeon).", "r²SCAN single point (12 atoms, 294 k-points, spin-polarised, light settings): 3.9 min on 4 vCPUs (Intel Xeon).", "r²SCAN single point, 4 runs (24 atoms, spin-polarised, light settings): from 1.9 min (147 k-points) to 4.3 min (144 k-points) on 16 vCPUs (Intel Xeon), summing to 12 min.", "r²SCAN single point with band energies (12 atoms, 567 k-points, bands at 109 k-points, spin-polarised): 30 s on 16 vCPUs (Intel Xeon).", "Together these used 4.2 vCPU-hours."]}}